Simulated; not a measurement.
{"formula": "CaBi2HfO6", "space_group": "R3", "property": "Seebeck coefficient against doping and temperature", "of": {"carriers": "holes"}, "method": {"name": "Boltzmann equation at a constant relaxation time, on r²SCAN's bands with spin–orbit coupling", "program": "The DFT code and BoltzTraP2 26.3.1", "known_error": "In our only tests with gaps over 1 eV in r²SCAN, on three oxides and TiCoSb, whose gaps reach 2.2 eV, it fell short of all 14 measured coefficients, typically by a third."}, "notes": ["BoltzTraP2 interpolated the bands from 187 k-points that symmetry leaves distinct, and misses further points near the edges by about 1 meV.", "Each mass is that of one parabolic band with as many holes and the same conductivity or Seebeck coefficient.", "The values without an axis are for grains of all orientations side by side.", "While one sign of carrier conducts, the coefficient depends on how the relaxation time changes with energy, and not on its length. The second set of values has scattering in proportion to the density of states, which in doped crystals missed measurements by more, nearly always falling short, and sometimes had the wrong sign.", "Doping only moves the Fermi level in the static crystal's bands, which is crude at 10²¹ per cm³. Phonon drag and polarons are left out, and whether the crystal can be so doped or so heated isn't calculated.", "The remaining notes are on the crystal's structure and ground state.", "With spin–orbit coupling a gap in r²SCAN is usually too narrow, so it needn't be nearer the real one than the gap without."], "caution": "Some of these results are doubtful; see the notes after them.", "structure": {"cell": {"a": 5.913, "c": 14.847}, "sites": [["Ca", "3a", 0, 0, 0], ["Bi", "3a", 0, 0, 0.2172], ["Bi", "3a", 0, 0, 0.7148], ["Hf", "3a", 0, 0, 0.5053], ["O", "9b", 0.0123, 0.4195, 0.78], ["O", "9b", 0.0284, 0.7519, 0.6079]], "relaxed_in": "r²SCAN", "starting_structure": "a calculated one from the Alexandria database"}, "values": {"net_doping_per_cm3": [1e+18, 1e+19, 1e+20, 1e+21], "seebeck_coefficient_microvolt_per_K": {"300 K": [784, 586, 388, 191], "600 K": [829, 631, 432, 232], "900 K": [863, 664, 466, 268]}, "seebeck_coefficient_with_scattering_by_density_of_states_microvolt_per_K": {"300 K": [738, 540, 344, 163], "600 K": [899, 701, 504, 316], "900 K": [945, 747, 549, 352]}, "seebeck_coefficient_by_axis_microvolt_per_K": {"a": {"300 K": [791, 593, 395, 197], "600 K": [829, 630, 432, 231], "900 K": [857, 659, 460, 261]}, "c": {"300 K": [768, 570, 372, 176], "600 K": [831, 632, 434, 236], "900 K": [876, 677, 479, 282]}}, "conductivity_over_relaxation_time_1e18_per_ohm_m_s": {"300 K": [0.0034, 0.034, 0.33, 3.0], "600 K": [0.0019, 0.019, 0.19, 1.7], "900 K": [0.0014, 0.014, 0.14, 1.4]}, "conductivity_over_relaxation_time_by_axis_1e18_per_ohm_m_s": {"a": {"300 K": [0.0035, 0.035, 0.35, 3.2], "600 K": [0.002, 0.02, 0.2, 1.9], "900 K": [0.0015, 0.015, 0.15, 1.4]}, "c": {"300 K": [0.0031, 0.031, 0.3, 2.6], "600 K": [0.0016, 0.016, 0.16, 1.5], "900 K": [0.0013, 0.013, 0.13, 1.2]}}, "fermi_level_below_the_valence_band_top_eV": {"300 K": [-0.18, -0.13, -0.07, 0.0], "600 K": [-0.42, -0.3, -0.19, -0.06], "900 K": [-0.67, -0.49, -0.31, -0.13]}, "conductivity_mass_in_electron_masses": {"300 K": [8.3, 8.3, 8.4, 9.4], "600 K": [15, 15, 15, 16], "900 K": [20, 20, 20, 21]}, "seebeck_mass_in_electron_masses": {"300 K": [9.5, 9.5, 9.5, 8.9], "600 K": [6.7, 6.7, 6.7, 6.3], "900 K": [5.8, 5.8, 5.8, 5.6]}, "highest_power_factor_over_relaxation_time_1e10_W_per_m_K2_s": {"300 K": 11, "600 K": 9.3, "900 K": 9.7}, "doping_at_that_power_factor_per_cm3": {"300 K": 1e+21, "600 K": 1e+21, "900 K": 1e+21}, "seebeck_coefficient_at_that_power_factor_microvolt_per_K": {"300 K": 191, "600 K": 232, "900 K": 268}, "gap_of_these_bands_eV": 3.02}, "ground_state": {"method": "r²SCAN", "program": "dft", "energy_above_hull_meV_per_atom": 54, "magnetic_order": "none"}, "notes_on_the_results": {"notes": ["The holes are so heavy that they may hop rather than move in bands, which the calculation assumes.", "The bands have a gap of 3.02 eV, against a gap of 3.60 eV without spin–orbit coupling.", "Within 0.3 eV of their top, the valence bands have maxima at a point near k = (0.32, 0.01, 1.45) (one valley, in one spin–orbit branch), at a point near k = (0.07, 0.3, 1.49) (one valley, in one spin–orbit branch, 0.03 eV lower) and at the zone-boundary point k = (0, 0, 1.5) (one valley, 0.11 eV lower). Here k is in the reciprocal axes of the conventional cell. Valleys with a barrier of under 15 meV between them count as one. Where the coupling parts the spins, a valley that is named for a point may lie beside it.", "The highest power factor is sought among the dopings of 10¹⁷ to 10²¹ per cm³ that give the coefficient the carriers' own sign, and leave the Fermi level within 0.5 eV of the gap. At 300, 600 and 900 K it is still rising at one of those limits.", "The remaining notes are on the crystal's structure and ground state.", "Without spin–orbit coupling, a wide gap in r²SCAN of an oxide of Bi is typically within about 10% of the measured edge of absorption."]}, "run_times": {"this_property": ["r²SCAN+SOC single point with band energies, 3 runs (10 atoms, 4×4×4 k-mesh): from 7 s (bands at 7 k-points) to 27 s (bands at 160 k-points) on 16 vCPUs (AMD EPYC), summing to 47 s.", "BoltzTraP2, band interpolation and Boltzmann transport (10 atoms, 12 bands, 187 irreducible k-points): 9 s on 4 vCPUs (AMD EPYC).", "BoltzTraP2, band interpolation and search for valleys (10 atoms, 12 bands, 187 irreducible k-points): 4 s on 4 vCPUs (AMD EPYC).", "Together these used 13 vCPU-minutes."]}}